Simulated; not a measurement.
{"material": "amorphous SiO₂/largely crystalline HfO₂ with an oxide layer of 50% Pr and 50% Ti, at 3.6×10¹⁴ cations/cm²", "family": "thinner and thicker dipole layers between amorphous silica and largely crystalline hafnia", "design": {"dopant": "Pr", "codopant": "Ti", "share": 50, "cations": 4}, "added_cations_1e14_per_cm2": {"Pr": 1.81, "Ti": 1.81}, "method": "Learned potentials made this structure. NEP89 quenched the two films, and PET-MAD relaxed them, and then, with every mass set to 25 u, melted the middle of the stack at 5000 K, held it at 3200 K for 4.5 ps, cooled it to 1400 K in 9 ps and then to 100 K, and relaxed it. r²SCAN in our DFT code at 500 eV (PAW, Γ point, dipole correction) then relaxed it for up to 12 steps, towards 0.12 eV/Å. Atoms tagged 0 stayed where the potentials put them, and those tagged 2 moved as one body. The undoped stacks' and crystalline oxides' values were calculated beforehand in our DFT code, with the same PAW files. A threshold shift is the vacuum step of a blank, which is the same stack with a layer of HfO₂, less this stack's. The learned potential is poor for open 4f shells, so it melted La in place of Pr, and only the DFT relaxation tells the two apart. There Pr is trivalent, with its 4f electrons held in the core, so their levels are left out of the gap. The blank's layer has as many cations as this one. What HSE06 adds to the blank is taken from a blank with eight. No cell was tested for whether bonds still join the silica to the hafnia.", "check_against_measurements": "At this dose the method failed its check. With La, Al and Y, mean shifts from the blank were 0.165 V off, where predicting no shift gives 0.166, though the three came out in the measured order. From the stack with no layer, which wasn't the check's zero, they were 0.05 V off. The measured values were interpolated or scaled from other doses, and the other elements and quantities are unchecked at this one. No measured shift was compared for Pr. Measured with Ti alone, in other stacks: about +0.25 V for 1 nm of its oxide (Maeng et al., Applied Physics Letters 96, 082905, 2010).", "limits": "There is no silicon channel, gate metal or fixed charge, and the layer was put at the interface by hand. The potentials have no explicit long-range electrostatics. PET-MAD's energies favour large dipoles more than r²SCAN's do, so it probably exaggerates differences between layers. The slab's free faces can set its gap. The melt's height is fixed by an assumed volume for each oxide, which the added thickness mostly repeats.", "note": "This is one small glass. Its step scatters from glass to glass by 0.6 to 1.2 V, depending on the layer, so only the mean of many is a prediction. A state's shares are as our DFT code divides it among the atoms, and another division would give other shares.", "caution": "Some of these results are doubtful; see the notes after them.", "zero_of_the_shifts": "The blank only adds HfO₂ to HfO₂, which should shift nothing, yet its vacuum step lies 0.21 ± 0.05 V from that of the stack with no layer, for an unknown cause. So the zero of these shifts is unsure by about that much, and those from the blank were mostly more negative than the measured ones.", "threshold_shift_of_all_cells_V": {"mean": -0.266, "standard_error": 0.067, "cells": 128, "mean_from_the_stack_with_no_layer": -0.053}, "r2SCAN": {"vacuum_step_hafnia_less_silica_eV": -1.046, "slab_gap_eV": 3.697, "highest_filled_state_shares": {"O": 0.95, "Si": 0.0, "Hf": 0.05, "Ti": 0.0, "Pr": 0.0}, "lowest_empty_state_shares": {"O": 0.24, "Si": 0.0, "Hf": 0.09, "Ti": 0.66, "Pr": 0.01}, "threshold_shift_V": -0.036, "largest_force_left_eV_per_angstrom": 0.095, "dopants": {"Pr": {"effective_coordination_number": 5.55, "oxygen_bond_angstrom": 2.417, "share_of_its_oxygens_on_Si": 0.27, "share_of_its_oxygens_on_Hf": 0.82}, "Ti": {"effective_coordination_number": 4.12, "oxygen_bond_angstrom": 1.836, "share_of_its_oxygens_on_Si": 0.44, "share_of_its_oxygens_on_Hf": 0.67}}, "Si_O_Si_bridges": 44, "oxygens_on_one_Si": 8, "O_O_bonds": 0}, "structure_from_the_learned_potentials": {"cell_angstrom": [10.5, 10.5, 28.0], "elements": "O O Si Si Si Si O Si O O O Si O O O O O O O O Si Si Si Si O O O O O O O Si O O O O O O Si O Si O O O Si Si Si Si O O Si Si Si O O O Si O O O O O O Si Si Si O O O O O O Hf O O O Hf O Hf O O Hf Hf O Hf O O O O Hf O Hf Hf O O O O O O O O O O O O O O O O Hf O O Hf Hf O Hf O O O O Hf Hf Hf O Hf Hf Hf Hf O O O O O O Hf O O O O Hf Hf O O Hf Ti Ti Pr Pr O O O O O O O", "tags": "01000011111001110101001001000010001001101101101111101111101100010011000011211122222122212221112211222121211111121222211212121221121122211211212111111111111", "positions_angstrom": [[1.488, 1.186, 6.999], [3.668, 1.541, 9.868], [5.208, 3.607, 6.343], [2.001, 6.512, 8.564], [0.108, 1.765, 7.694], [2.524, 10.424, 6.773], [9.736, 1.098, 12.063], [9.197, 0.471, 13.472], [9.741, 5.708, 11.855], [2.619, 3.021, 11.939], [10.138, 9.883, 14.177], [10.142, 4.735, 7.993], [2.964, 9.984, 8.292], [9.751, 9.949, 10.144], [4.596, 9.65, 10.37], [3.677, 0.675, 12.352], [0.076, 7.246, 5.2], [8.104, 7.905, 15.806], [6.92, 10.474, 6.212], [7.2, 7.593, 13.105], [5.449, 0.636, 6.546], [6.545, 5.991, 6.485], [5.62, 5.776, 11.512], [3.738, 6.014, 6.208], [5.057, 3.62, 7.96], [6.624, 3.552, 9.763], [7.717, 6.801, 5.729], [5.443, 2.107, 5.866], [2.614, 6.814, 5.375], [1.752, 9.341, 5.841], [2.384, 7.042, 10.044], [5.653, 4.68, 9.023], [9.348, 0.839, 7.184], [1.266, 7.563, 7.568], [7.331, 9.184, 10.984], [9.539, 5.99, 7.173], [3.376, 6.123, 7.793], [2.843, 8.706, 12.101], [8.652, 4.987, 10.859], [9.103, 8.836, 6.314], [4.124, 9.691, 11.945], [0.057, 1.792, 9.335], [10.342, 3.314, 7.213], [8.942, 1.77, 14.43], [7.273, 2.525, 10.82], [9.23, 7.217, 6.129], [2.858, 1.594, 11.285], [6.963, 9.051, 12.558], [4.772, 5.223, 10.22], [9.175, 4.763, 9.339], [0.014, 0.787, 10.65], [4.172, 0.146, 9.171], [2.875, 7.167, 11.593], [8.452, 3.484, 11.469], [7.211, 5.851, 11.005], [1.841, 6.282, 12.492], [0.378, 5.798, 13.062], [7.96, 9.428, 8.409], [1.544, 0.661, 11.053], [7.721, 1.142, 10.067], [6.523, 4.466, 5.917], [3.907, 4.44, 5.78], [3.986, 0.092, 6.026], [8.135, 10.056, 9.897], [1.427, 7.761, 5.951], [8.323, 10.082, 6.982], [6.359, 2.158, 12.112], [4.487, 6.901, 11.878], [5.176, 6.732, 6.018], [1.083, 5.178, 8.604], [6.45, 5.825, 8.135], [5.37, 0.556, 8.165], [9.272, 4.403, 17.581], [5.682, 4.852, 12.842], [7.587, 4.252, 20.978], [4.659, 5.47, 17.416], [3.916, 1.384, 18.603], [9.405, 5.689, 19.144], [7.587, 8.033, 22.357], [0.592, 6.786, 20.776], [4.087, 4.258, 20.988], [5.838, 5.369, 21.261], [4.085, 8.036, 22.363], [0.774, 5.078, 17.434], [5.837, 0.125, 21.27], [0.587, 4.257, 20.987], [9.337, 1.487, 22.75], [6.449, 1.637, 16.81], [2.336, 1.492, 22.757], [4.087, 2.788, 22.381], [5.837, 1.489, 22.748], [0.741, 6.662, 18.688], [4.28, 7.093, 18.496], [2.847, 4.388, 15.572], [2.337, 9.184, 22.794], [2.337, 3.937, 22.8], [7.452, 9.688, 17.6], [2.118, 2.571, 18.284], [9.333, 3.932, 22.799], [0.59, 9.511, 20.978], [4.079, 1.539, 20.794], [1.72, 8.225, 15.687], [2.336, 6.742, 22.741], [2.552, 5.582, 19.14], [7.586, 1.534, 20.792], [9.327, 0.518, 19.138], [0.644, 10.288, 16.979], [4.561, 3.166, 18.056], [7.723, 10.254, 13.376], [2.484, 9.364, 17.094], [7.726, 3.217, 18.287], [4.075, 6.787, 20.777], [7.464, 1.079, 18.507], [0.589, 8.034, 22.362], [5.839, 9.18, 22.789], [2.337, 0.13, 21.275], [7.587, 9.507, 20.971], [4.387, 8.452, 16.982], [5.685, 0.472, 19.183], [4.085, 9.511, 20.978], [0.578, 1.162, 18.386], [0.587, 2.787, 22.382], [6.191, 3.869, 17.082], [9.338, 6.737, 22.729], [2.802, 4.313, 17.512], [9.337, 5.368, 21.261], [2.337, 5.374, 21.266], [10.303, 8.439, 15.505], [6.575, 3.856, 15.123], [5.84, 3.934, 22.8], [1.282, 2.033, 14.818], [10.103, 2.505, 17.09], [5.835, 6.74, 22.728], [0.589, 1.539, 20.795], [7.587, 2.785, 22.378], [9.978, 7.798, 17.576], [6.163, 7.406, 18.782], [9.336, 9.178, 22.787], [2.301, 8.003, 18.547], [7.876, 7.67, 17.793], [9.338, 0.124, 21.27], [2.312, 0.154, 19.092], [7.585, 6.781, 20.774], [2.461, 3.308, 13.974], [10.185, 2.833, 15.178], [5.819, 3.164, 13.572], [7.791, 5.988, 14.53], [5.814, 10.089, 15.941], [5.391, 9.4, 12.912], [0.622, 4.306, 13.69], [10.218, 6.821, 14.169], [4.355, 2.509, 14.193], [9.302, 4.407, 15.563], [3.771, 0.468, 16.826], [7.546, 5.58, 17.101]]}, "structure_after_r2SCAN": {"cell_angstrom": [10.5, 10.5, 28.0], "elements": "O O Si Si Si Si O Si O O O Si O O O O O O O O Si Si Si Si O O O O O O O Si O O O O O O Si O Si O O O Si Si Si Si O O Si Si Si O O O Si O O O O O O Si Si Si O O O O O O Hf O O O Hf O Hf O O Hf Hf O Hf O O O O Hf O Hf Hf O O O O O O O O O O O O O O O O Hf O O Hf Hf O Hf O O O O Hf Hf Hf O Hf Hf Hf Hf O O O O O O Hf O O O O Hf Hf O O Hf Ti Ti Pr Pr O O O O O O O", "tags": "01000011111001110101001001000010001001101101101111101111101100010011000011211122222122212221112211222121211111121222211212121221121122211211212111111111111", "positions_angstrom": [[1.488, 1.186, 6.999], [3.675, 1.556, 9.814], [5.208, 3.607, 6.343], [2.001, 6.512, 8.564], [0.108, 1.765, 7.694], [2.524, 10.424, 6.773], [9.693, 1.098, 11.957], [9.316, 0.496, 13.415], [9.775, 5.692, 11.922], [2.767, 3.12, 11.809], [10.319, 9.902, 13.994], [10.142, 4.735, 7.993], [2.964, 9.984, 8.292], [9.826, 9.956, 10.06], [4.63, 9.681, 10.376], [3.7, 0.745, 12.326], [0.076, 7.246, 5.2], [8.436, 8.017, 15.754], [6.92, 10.474, 6.212], [7.223, 7.679, 13.147], [5.449, 0.636, 6.546], [6.545, 5.991, 6.485], [5.63, 5.782, 11.496], [3.738, 6.014, 6.208], [5.057, 3.62, 7.96], [6.652, 3.577, 9.752], [7.717, 6.801, 5.729], [5.443, 2.107, 5.866], [2.614, 6.814, 5.375], [1.752, 9.341, 5.841], [2.419, 7.112, 10.005], [5.653, 4.68, 9.023], [9.348, 0.839, 7.184], [1.266, 7.563, 7.568], [7.427, 9.278, 11.013], [9.539, 5.99, 7.173], [3.376, 6.123, 7.793], [2.898, 8.752, 12.093], [8.686, 4.999, 10.883], [9.103, 8.836, 6.314], [4.166, 9.759, 11.954], [0.084, 1.828, 9.32], [10.342, 3.314, 7.213], [9.206, 1.796, 14.374], [7.33, 2.521, 10.759], [9.23, 7.217, 6.129], [2.899, 1.65, 11.234], [7.014, 9.122, 12.566], [4.779, 5.253, 10.199], [9.196, 4.796, 9.357], [0.054, 0.8, 10.601], [4.172, 0.146, 9.171], [2.964, 7.231, 11.537], [8.48, 3.487, 11.457], [7.247, 5.854, 11.072], [1.976, 6.266, 12.389], [0.551, 5.78, 13.003], [7.96, 9.428, 8.409], [1.566, 0.732, 11.063], [7.802, 1.186, 9.941], [6.523, 4.466, 5.917], [3.907, 4.44, 5.78], [3.986, 0.092, 6.026], [8.203, 10.092, 9.864], [1.427, 7.761, 5.951], [8.323, 10.082, 6.982], [6.443, 2.075, 12.032], [4.579, 6.987, 11.816], [5.176, 6.732, 6.018], [1.083, 5.178, 8.604], [6.45, 5.825, 8.135], [5.37, 0.556, 8.165], [9.781, 4.474, 17.411], [5.534, 4.764, 12.738], [8.186, 4.414, 20.718], [5.185, 5.512, 17.135], [4.497, 1.421, 18.309], [9.892, 5.923, 18.876], [8.187, 8.195, 22.096], [1.191, 6.949, 20.515], [4.686, 4.42, 20.727], [6.437, 5.531, 21.001], [4.684, 8.198, 22.102], [1.275, 5.122, 17.278], [6.437, 0.287, 21.009], [1.186, 4.419, 20.727], [9.936, 1.649, 22.489], [7.099, 1.687, 16.576], [2.935, 1.654, 22.497], [4.686, 2.95, 22.12], [6.436, 1.651, 22.487], [1.3, 6.763, 18.435], [4.793, 7.133, 18.2], [3.177, 4.598, 15.328], [2.936, 9.346, 22.533], [2.936, 4.099, 22.54], [8.073, 9.715, 17.57], [2.682, 2.614, 17.952], [9.933, 4.095, 22.538], [1.189, 9.673, 20.717], [4.679, 1.701, 20.534], [2.22, 8.359, 15.278], [2.935, 6.904, 22.48], [3.129, 5.691, 18.867], [8.185, 1.697, 20.532], [9.951, 0.625, 18.907], [1.202, 10.328, 16.682], [5.08, 3.209, 17.723], [7.81, 10.289, 13.454], [3.088, 9.412, 16.706], [8.256, 3.305, 18.125], [4.674, 6.949, 20.516], [8.074, 1.164, 18.291], [1.188, 8.196, 22.102], [6.438, 9.342, 22.528], [2.936, 0.292, 21.014], [8.186, 9.669, 20.71], [4.937, 8.427, 16.649], [6.271, 0.594, 18.936], [4.684, 9.674, 20.717], [1.169, 1.21, 18.091], [1.186, 2.95, 22.121], [6.741, 3.885, 16.857], [9.937, 6.899, 22.469], [3.327, 4.387, 17.249], [9.936, 5.53, 21.001], [2.936, 5.536, 21.006], [10.803, 8.557, 15.36], [6.962, 3.992, 14.88], [6.439, 4.096, 22.539], [1.65, 2.093, 14.663], [10.582, 2.569, 16.907], [6.434, 6.902, 22.467], [1.188, 1.701, 20.534], [8.186, 2.948, 22.117], [10.543, 7.891, 17.318], [6.648, 7.449, 18.6], [9.935, 9.34, 22.527], [2.839, 8.084, 18.174], [8.423, 7.651, 17.755], [9.938, 0.286, 21.01], [2.898, 0.229, 18.815], [8.184, 6.943, 20.513], [2.797, 3.398, 13.832], [10.532, 2.867, 14.994], [6.042, 3.169, 13.485], [8.152, 6.129, 14.496], [6.554, 9.987, 15.818], [5.458, 9.511, 12.896], [0.842, 4.282, 13.577], [10.499, 6.841, 14.124], [4.623, 2.516, 14.198], [9.657, 4.435, 15.438], [4.421, 0.466, 16.561], [8.028, 5.645, 16.959]]}, "notes_on_the_results": {"known_limit": "Where our DFT code holds a lanthanide's 4f shell in the core, it uses pslibrary's PAW files with an added f projector. That projector was set by agreement with VASP, so a repeat in VASP isn't wholly independent. "}, "run_times": ["melt and quench of 2 cells with the learned potential PET-MAD, 64 runs (155 atoms): 2,982 to 7,378 s each on 4 vCPUs (AMD EPYC, Intel Xeon).", "r²SCAN relaxation in our DFT code, 128 runs (155 atoms): 131 to 1,157 s each on 16 vCPUs (AMD EPYC, Intel Xeon).", "HSE06 single point in our DFT code, 4 runs (155 atoms): 582 to 663 s each on 16 vCPUs (AMD EPYC)."]}